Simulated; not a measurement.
{"formula": "Ba3AlSb3", "space_group": "Cmce", "property": "lattice thermal conductivity", "of": {"temperature_K": 600}, "method": {"name": "the phonons' Boltzmann equation with three-phonon, four-phonon and isotope scattering, and wave-like tunnelling between branches, on forces from r²SCAN+rVV10", "program": "The DFT code, phono3py 4.13 and FourPhonon 1.3, with our own scripts for the force constants", "known_error": "In our test of r²SCAN near 300 K on 44 crystals that are bonded in three dimensions, it lay typically 13% above single crystals' measured values and 50% above polycrystals', and one in ten was off by a factor of 2."}, "notes": ["The crystal is taken as perfectly ordered, and any mixing of its elements on one kind of site, as in a solid solution, would usually lower the conductivity, and greatly if their masses differ widely.", "The conductivity is a mean over directions, for the perfect lattice as it is at 0 K, whether or not that survives to this temperature.", "The force constants were fitted to the forces in 50 randomly displaced supercells, with Born charges found by perturbation theory with r²SCAN.", "The strongest bonds set the cubic forces' share, which says little of a loosely held atom.", "The carriers' medians are weighted by the heat that each mode carries, and that of the free path needn't be the product of the other two. These medians follow whichever modes still carry the heat, so more scattering can raise them.", "Branches are counted from the lowest at each wavevector.", "The phonons' mesh has 210 wavevectors, and a listed mode's share of the heat is that of all its equivalent wavevectors together. The modes nearest Γ also stand for the longer waves that the mesh misses, so their shares, and those of the lowest frequencies, depend on the mesh.", "Tunnelling between branches is in the conductivity, and is left out of the shares of the heat and of the medians.", "An element's sites are numbered in the order in which the structure lists them.", "Wavevectors q are in the reciprocal axes of the conventional cell.", "The values leave out spin–orbit coupling.", "The remaining notes are on the crystal's structure and ground state.", "Without spin–orbit coupling, a narrow gap in r²SCAN+rVV10 of a compound of Sb, Te, Hg or Tl can be too wide as well as too narrow.", "With spin–orbit coupling a gap in r²SCAN+rVV10 is usually too narrow, so it needn't be nearer the real one than the gap without."], "caution": "The crystal's structure or ground state is in some doubt; see the notes after the results.", "values": {"conductivity_W_per_m_K": 0.65, "conductivity_by_axis_W_per_m_K": {"a": 0.61, "b": 0.65, "c": 0.68}, "isotopically_pure_conductivity_W_per_m_K": 0.65, "conductivity_in_100_nm_grains_W_per_m_K": 0.54, "conductivity_by_axis_within_one_100_nm_grain_W_per_m_K": {"a": 0.51, "b": 0.55, "c": 0.57}, "frequency_below_which_heat_is_carried_in_100_nm_grains_cm-1": {"50%": 31, "90%": 73}, "percent_of_heat_by_the_lowest_three_branches_in_100_nm_grains": 52, "lattice_thermal_diffusivity_mm2_per_s": 0.6, "isochoric_heat_capacity_MJ_per_m3_K": 1.07, "heat_carriers": {"median_free_path_nm": 12, "median_speed_km_per_s": 1.6, "median_lifetime_ps": 6.5, "percent_of_heat_capacity_that_carries_half_the_heat": 0.79}, "frequency_below_which_heat_is_carried_cm-1": {"50%": 27, "90%": 69}, "percent_of_heat_by_frequency_cm-1": {"0 to 10": 10, "10 to 20": 25, "20 to 30": 22, "30 to 40": 18, "40 to 50": 7, "50 to 60": 5, "60 to 70": 4, "70 to 80": 4, "80 to 90": 2, "over 90": 3}, "percent_of_heat_by_branch": {"1": 24, "2": 21, "3": 14, "4": 9, "5": 5, "6": 4, "7 to 84": 24}, "modes_that_carry_the_most_heat": [{"branch": 2, "at": "q = (0, 0, 1/5)", "equivalent_wavevectors": 2, "frequency_cm-1": 8, "speed_km_per_s": 1.6, "lifetime_ps": 120, "percent_of_heat": 3.4}, {"branch": 4, "at": "q = (1/3, 1/7, 1/5)", "equivalent_wavevectors": 8, "frequency_cm-1": 31, "speed_km_per_s": 2.9, "lifetime_ps": 7.9, "percent_of_heat": 3.0}, {"branch": 2, "at": "q = (0, 1/7, 0)", "equivalent_wavevectors": 2, "frequency_cm-1": 11, "speed_km_per_s": 1.7, "lifetime_ps": 52, "percent_of_heat": 2.6}, {"branch": 1, "at": "q = (1/3, 0, 1/5)", "equivalent_wavevectors": 4, "frequency_cm-1": 12, "speed_km_per_s": 1.6, "lifetime_ps": 42, "percent_of_heat": 2.6}, {"branch": 4, "at": "q = (0, 1/7, 1/5)", "equivalent_wavevectors": 4, "frequency_cm-1": 27, "speed_km_per_s": 3.2, "lifetime_ps": 9.4, "percent_of_heat": 2.5}, {"branch": 2, "at": "q = (1/3, 0, 0)", "equivalent_wavevectors": 2, "frequency_cm-1": 9, "speed_km_per_s": 1.6, "lifetime_ps": 69, "percent_of_heat": 2.4}, {"branch": 1, "at": "q = (1/3, 1/7, 0)", "equivalent_wavevectors": 4, "frequency_cm-1": 14, "speed_km_per_s": 1.7, "lifetime_ps": 30, "percent_of_heat": 2.3}, {"branch": 3, "at": "q = (1/3, 0, 1/5)", "equivalent_wavevectors": 4, "frequency_cm-1": 23, "speed_km_per_s": 3.0, "lifetime_ps": 11, "percent_of_heat": 2.3}], "heat_capacity_weighted_anharmonic_linewidth_percent_of_frequency": 3.3, "cubic_forces_at_classical_thermal_displacements_percent_of_harmonic": 30, "four_phonon_percent_of_heat_carrying_phonons_scattering": 11, "tunnelling_percent_of_conductivity": 25}, "structure": {"cell": {"a": 21.16, "b": 7.212, "c": 14.128}, "sites": [["Ba", "8f", 0, 0.1845, 0.1483], ["Ba", "16g", 0.1744, 0.1941, 0.8707], ["Al", "8d", 0.415, 0, 0], ["Sb", "8f", 0, 0.2049, 0.3989], ["Sb", "16g", 0.1589, 0.1996, 0.6197]], "relaxed_in": "r²SCAN+rVV10", "starting_structure": "a calculated one from the Materials Project"}, "ground_state": {"method": "r²SCAN+rVV10", "program": "dft", "energy_above_hull_meV_per_atom": 0, "magnetic_order": "none"}, "notes_on_the_results": {"notes": ["The conductivity would be 14% higher without four-phonon scattering, and unchanged in the relaxation-time approximation.", "Our own correction for the longest sound waves, which phono3py's mesh samples poorly, gives 11% of the conductivity.", "The grains' walls are taken to scatter every phonon. The conductivity in grains includes 0.16 W/(m K) of tunnelling, which was calculated again with the walls' scattering added to the modes' widths. The values by axis within one grain include tunnelling.", "Tunnelling isn't calculated again for the mean values without four-phonon scattering and with one isotope of each element, but is held at 0.16 W/(m K).", "By the fitted force constants, the lowest optical mode at Γ is 25 cm⁻¹, moving the atoms mostly along a, with 49% of its kinetic energy on Sb (34% on Sb2 and 15% on Sb1) and 48% on Ba (28% on Ba2 and 20% on Ba1); and the lowest mode of the waves that double the cell, at q = (0, 0, 1/2), is 16 cm⁻¹, moving the atoms mostly along a, with 51% of its kinetic energy on Ba (32% on Ba2 and 18% on Ba1) and 46% on Sb (32% on Sb2 and 15% on Sb1). Under 40 cm⁻¹ the fit can be off by tens of cm⁻¹, and can hide a weak instability. A mode can be low because its atoms are heavy, so these shares needn't show which atom is held most loosely.", "A separate calculation of its harmonic spectrum, by frozen waves, found no imaginary mode at its own wavevectors.", "The remaining notes are on the crystal's structure and ground state.", "Learned potentials relaxed some other structures of this formula and put them higher, and DFT didn't calculate them, so one may still be lower.", "The ground state's band edges weren't searched for again with spin–orbit coupling, so its gap with that may be too wide."]}, "run_times": {"this_property": ["Drawing of randomly displaced supercells: 2 s on 4 vCPUs (Intel Xeon).", "r²SCAN+rVV10 single point, 54 runs: from 16 s (84 atoms, 2 k-points) to 2.3 min (140 atoms, 2×2×2 k-mesh) on 16 vCPUs (AMD EPYC), summing to 40 min.", "r²SCAN DFPT permittivity and Born charges with their ground state (28 atoms, 45 k-points, further k-points of its own for the field's response): 14 s on one H100 GPU.", "phono3py and FourPhonon, phonon Boltzmann transport with three-phonon scattering and randomly sampled four-phonon processes, after a fit of force constants to given forces (28 atoms, 210 three-phonon q-points): 4.3 min on 16 vCPUs (AMD EPYC).", "Together these used 12 vCPU-hours and 14 s of an H100."]}}